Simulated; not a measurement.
{"formula": "Ca5PdAu4", "space_group": "P4/mmm", "property": "plasma frequency and Fermi velocity", "method": {"name": "r²SCAN", "program": "The DFT code and BoltzTraP2 26.3.1", "known_error": "In our tests on 28 metals, its plasma frequencies missed the measured ones by 13% in the median and were mostly too high, most of all in the magnets Fe and FeSn, at 1.7 and 2.6 times the measured."}, "notes": ["BoltzTraP2 interpolated the bands from 4023 irreducible k-points. The sums over the Fermi surface are at 300 K, without spin–orbit coupling. The plasma frequency is Drude's, unscreened. All electrons are taken to have one mean free path λ, which isn't calculated. Correlations that make electrons heavier are left out."], "structure": {"cell": {"a": 3.601, "c": 17.795}, "sites": [["Ca", "1a", 0, 0, 0], ["Ca", "2g", 0, 0, 0.2025], ["Ca", "2g", 0, 0, 0.4044], ["Pd", "1d", 0.5, 0.5, 0.5], ["Au", "2h", 0.5, 0.5, 0.1008], ["Au", "2h", 0.5, 0.5, 0.3047]], "relaxed_in": "r²SCAN", "starting_structure": "a calculated one from the Alexandria database"}, "values": {"plasma_frequency_eV": 5.96, "rms_fermi_velocity_1e5_m_per_s": 7.43, "resistivity_times_mean_free_path_1e-16_ohm_m2": 11.5, "lowest_plasma_frequency_eV": 5.92, "highest_plasma_frequency_eV": 5.98, "resistivity_times_mean_free_path_along_best_axis_1e-16_ohm_m2": 11.0, "resistivity_times_mean_free_path_along_worst_axis_1e-16_ohm_m2": 12.5}, "ground_state": {"method": "r²SCAN", "program": "dft", "energy_above_hull_meV_per_atom": 38, "magnetic_order": "none"}, "notes_on_the_results": {"notes": ["The plasma frequency is 5.98 eV in the ab plane and 5.92 along c, with a root mean square of 5.96. On their own k-mesh, these sums have 0.57 states per eV and atom at the Fermi level.", "The resistivity times λ is 11.0 × 10⁻¹⁶ Ω m² in the ab plane and 12.5 along c, with a harmonic mean of 11.5."]}, "run_times": {"this_property": ["r²SCAN single point with band energies (10 atoms, 256 k-points, bands at 45 k-points): 28 s on 4 vCPUs (AMD EPYC).", "r²SCAN single point with band energies, 14 runs (10 atoms, 256 k-points): from 10 s (bands at 108 k-points) to 31 s (bands at 1,006 k-points) on 16 vCPUs, summing to 4.8 min.", "BoltzTraP2, band interpolation and Boltzmann transport, 5 runs (10 atoms, 9 bands): from 15 s (45 irreducible k-points) to 29 s (1,512 irreducible k-points) on 4 vCPUs (AMD EPYC), summing to 93 s.", "BoltzTraP2, band interpolation and Boltzmann transport (10 atoms, 9 bands, 4,023 irreducible k-points): 94 s on 32 vCPUs (AMD EPYC).", "Together these used 2.2 vCPU-hours."]}}